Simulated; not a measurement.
{"formula": "Cd2Mn3O8", "space_group": "C2/m", "property": "relaxed structure and formation energy", "method": {"name": "r²SCAN+U (U = 1.7 eV on Mn)", "program": "dft", "known_error": "On oxides and halides with a U in our tests, it missed measured formation enthalpies by 0.03 eV per atom and volumes by 1% on average. Its competing phases and elements may have used any of our builds. Put on one zero, their energies agreed within 0.13 meV per atom in nine of ten, but about one magnetic run in fifty ended in another state."}, "notes": ["The hull is built from a list of measured and predicted phases of these elements, in the same method. Most of those were relaxed by a learned potential and then loosely by DFT, which in a few left the potential's cell as it was.", "The energies of the metals with a U, and of O₂, F₂ and Cl₂, each have a shift that is fitted to measured formation enthalpies.", "A label such as Mn1 counts that element's sites, in the structure's order.", "The formation energy is relative to hcp Cd, Mn's fitted energy and O₂'s fitted energy.", "Our list of phases has no other structure of this formula, so none was compared.", "In our tests on oxides, the gap in r²SCAN with a U missed measured ones by 0.5 eV on average, and was about as often too wide as too narrow.", "r²SCAN+U can choose the wrong magnetic order, or give one to a crystal that really has none."], "caution": "Some of these results are doubtful; see the notes after them.", "values": {"formation_energy_eV_per_atom": -1.761, "energy_above_hull_meV_per_atom": 0, "band_gap_eV": 1.8, "gap_is_direct": false, "least_direct_gap_eV": 1.84, "density_g_per_cm3": 5.86, "volume_Å3_per_atom": 11.28, "magnetic_order": "ferromagnetic", "kind_of_order_is_decided_in_this_method": false, "net_moment_μB_per_formula_unit": 9.0, "dimensions_of_bonding": 3, "is_polar": false, "nearest_neighbours_Å": {"Mn–O": 1.86, "Cd–O": 2.21}, "neighbours": {"Cd": "6 O at 2.21 to 2.40 Å [CdO₆ trigonal prism]", "Mn1": "6 O (4 at 1.90 and 2 at 1.92 Å) [MnO₆ octahedron, angles 83 to 97°]", "Mn2": "6 O (2 at 1.86, 2 at 1.89 and 2 at 1.98 Å) [MnO₆ octahedron, angles 81 to 99°]", "O1": "3 Mn (1 at 1.92 and 2 at 1.98 Å) and 1 Cd at 2.40 Å", "O2": "2 Mn at 1.86 Å (98° apart) and 1 Cd at 2.21 Å", "O3": "2 Mn at 1.89 and 1.90 Å (100° apart) and 2 Cd at 2.22 and 2.38 Å"}, "shortest_distances_of_other_pairs_Å": {"Mn–Mn": 2.81, "Cd–Mn": 3.29, "Cd–Cd": 3.47}, "lowest_mixture_of_other_formulas": [{"formula": "CdMnO3", "space_group": "R-3", "share_of_atoms": 0.769, "formation_energy_eV_per_atom": -1.684, "structure_is_by_analogy": true}, {"formula": "MnO2", "space_group": "P4_2/mnm", "share_of_atoms": 0.231, "formation_energy_eV_per_atom": -1.836, "structure_is_from": "the Materials Project"}], "energy_above_that_mixture_meV_per_atom": -42}, "measured": ["Measured at an unlisted temperature: a = 10.806 Å, b = 5.808 Å, c = 4.932 Å and β = 109.51° (Oswald and Wampetich, Helvetica Chimica Acta 50, 2023, 1967; COD 1528776). The relaxed volume is 0.5% larger. In the measured cell, the relaxed fractional coordinates put every atom within 0.17 Å of its measured place.", "The measured Néel temperature is about 10 K (quoted by Ashwin Kishore et al., arXiv:1606.06603, 2016).", "Measured: volume 11.22 Å³/atom (diffraction)."], "structure": {"cell": {"a": 10.789, "b": 5.817, "c": 4.944, "beta": 109.08}, "sites": [["Cd", "4i", 0.2789, 0, 0.8394], ["Mn", "2a", 0, 0, 0], ["Mn", "4h", 0, 0.2585, 0.5], ["O", "4i", 0.0973, 0, 0.4013], ["O", "4i", 0.3966, 0, 0.5483], ["O", "8j", 0.1027, 0.2225, 0.8891]], "relaxed_in": "r²SCAN+U (U = 1.7 eV on Mn)", "before_relaxation": {"source": "a measured one from the Crystallography Open Database", "space_group": "C2/m", "cell": {"a": 10.806, "b": 5.808, "c": 4.932, "beta": 109.51}, "sites": [["Cd", "4i", 0.2798, 0, 0.843], ["Mn", "2a", 0, 0, 0], ["Mn", "4h", 0, 0.261, 0.5], ["O", "4i", 0.082, 0, 0.399], ["O", "4i", 0.399, 0, 0.566], ["O", "8j", 0.091, 0.233, 0.89]]}}, "notes_on_the_results": {"notes": ["DFT reaches this structure both by itself and after a learned potential has taken the relaxation's first steps. No distortion of lower symmetry was looked for, except any that an order of spins or orbitals brings, so the crystal may be unstable against one.", "Through its 6 O, Cd shares edges with 2 Cd and 3 Mn, and corners with 7 Mn. Through its 6 O, Mn1 shares edges with 2 Cd and 4 Mn, and corners with 6 Cd. Through its 6 O, Mn2 shares edges with 2 Cd and 4 Mn, and corners with 4 Cd.", "The relaxed crystal is itself among the listed phases, one from the Materials Project, and the Materials Project or the COD lists a sample in its space group.", "The magnetic order is undecided, since the lowest states are too close to rank with confidence.", "The gap depends on the order: in r²SCAN+U and on the same k-points, another state, with opposed spins and no net moment, has a gap that is 0.27 eV wider.", "Occupations of the d shells' natural orbitals, out of 1 for each spin, with U = 1.7 eV on Mn: Mn1, majority 0.99 × 3, 0.51, 0.50 and minority 0.33, 0.32, 0.13, 0.10 × 2; Mn2, majority 0.99 × 3, 0.50, 0.49 and minority 0.32 × 2, 0.15, 0.13, 0.10.", "The band gap is indirect, from a point near k = (0.21, 0, −0.22) to a point near k = (0.03, 0.4, 0.31). Both edges of the gap belong to the majority spin. The least direct gap within one spin lies at a point near k = (0.25, 0, −0.39). Here k is in the reciprocal axes of the conventional cell."]}, "run_times": {"relaxation_and_ground_state": ["r²SCAN+U single point, 9 runs: from 11 s (13 atoms, 72 k-points, light settings) to 43 s (26 atoms, 32 k-points, spin-polarised, light settings) on 4 vCPUs, summing to 2.6 min.", "r²SCAN+U single point, 11 runs (spin-polarised): from 7 s (26 atoms, 36 k-points, light settings) to 18 s (26 atoms, 144 k-points) on 16 vCPUs (AMD EPYC), summing to 1.8 min.", "r²SCAN+U relaxation, 2 runs (13 atoms, spin-polarised, 6 steps): 9 s (72 k-points) and 13 s (48 k-points) on 16 vCPUs (AMD EPYC).", "r²SCAN+U single point with band energies, 3 runs (13 atoms, 288 k-points, spin-polarised): from 14 s (bands at 37 k-points) to 19 s (bands at 38 k-points) on 16 vCPUs (AMD EPYC), summing to 52 s.", "Together these used 59 vCPU-minutes."]}}